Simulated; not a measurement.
{"formula": "Sr3Pt2In2", "space_group": "Pbcm", "property": "vacancy", "of": {"defect": "In vacancy", "site": ["In", "4d", 0.3619, 0.9035, 0.25], "charge": 0}, "method": {"name": "r²SCAN supercell, relaxed in a fixed cell", "program": "dft", "known_error": "In 25 pure metals the vacancy's energy was 0.3 eV from the measured one on average and up to 1.1 eV off; no alloy or metallic compound was checked, and of magnetic compounds only two oxides, whose O vacancies were 0.3 and 0.9 eV too high."}, "notes": ["It is in a supercell of 56 atoms that repeats every 10.5 Å.", "In the compound the chemical potential of In is at most its element's, and wherever it is lower, the vacancy costs less by as much.", "An element's sites are numbered in the order in which the structure lists them.", "The values leave out spin–orbit coupling."], "structure": {"cell": {"a": 6.226, "b": 8.462, "c": 14.8}, "sites": [["Sr", "4d", 0.1254, 0.2509, 0.25], ["Sr", "8e", 0.3466, 0.6025, 0.0938], ["Pt", "8e", 0.1343, 0.5357, 0.5943], ["In", "4c", 0.1302, 0.25, 0], ["In", "4d", 0.3619, 0.9035, 0.25]], "relaxed_in": "r²SCAN", "starting_structure": "a calculated one from the Alexandria database"}, "values": {"formation_energy_with_its_atom_put_in_its_element_eV": 1.61, "the_same_with_no_atom_moved_eV": 1.89, "element_as": "tetragonal In (space group I4/mmm)", "change_of_net_moment_muB": 0.0}, "ground_state": {"method": "r²SCAN", "program": "dft", "energy_above_hull_meV_per_atom": 4, "magnetic_order": "none"}, "notes_on_the_results": {"notes": ["Of the sites that DFT relaxed, the cheapest is In2.", "Relaxing moves the nearest atoms: 2 Pt by 0.10 Å outwards; 2 Sr by 0.22 to 0.38 Å inwards.", "A learned potential (PET-OMat) gave DFT its first guesses, and found no other low minimum by pushing the atoms around this vacancy. From the undistorted crystal, DFT reached the same energy. Also relaxed: In1, 0.77 eV higher (its largest move is Pt's 0.27 Å). That comparison is only on the relaxation's coarser k-points."]}, "run_times": {"this_property": ["The learned potential PET-OMat, relaxations of a supercell with a vacancy (55 atoms, 2 defect positions): 46 s on 16 vCPUs (Intel Xeon).", "r²SCAN relaxation in a fixed cell, 4 runs (16 k-points): from 42 s (56 atoms, 4 steps) to 92 s (55 atoms, 5 steps) on 16 vCPUs, summing to 4.7 min.", "r²SCAN single point, 10 runs: from 38 s (55 atoms, 16 k-points) to 9.3 min (55 atoms, 16 k-points, spin-polarised) on 16 vCPUs, summing to 39 min.", "r²SCAN single point (28 atoms, 32 k-points): 27 s on 4 vCPUs (AMD EPYC).", "Together these used 12 vCPU-hours.", "Its runs, timed or not, include those on the perfect crystal, but not any shared ones behind its element's energy."]}}